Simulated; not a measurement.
{"formula": "Ca2Rh5Ga2Si", "space_group": "P4/mbm", "property": "relaxed structure and formation energy", "method": {"name": "r²SCAN", "program": "dft", "known_error": "On alloys and other crystals with few anions or none in our tests, it missed measured formation enthalpies by 0.05 eV per atom and volumes by 1.5% on average. Its competing phases and elements may have used any of our builds. Put on one zero, their energies agreed within 0.13 meV per atom in nine of ten, but about one magnetic run in fifty ended in another state."}, "notes": ["A learned potential took the relaxation's first steps, and DFT finished it. No distortion of lower symmetry was looked for, except any that an order of spins or orbitals brings, so the crystal may be unstable against one.", "The hull is built from a list of measured and predicted phases of these elements, in the same method. Most of those were relaxed by a learned potential and then loosely by DFT, which in a few left the potential's cell as it was.", "In our tests the cohesive energies of 22 transition metals missed by 0.4 eV per atom on average, and a compound carries its elements' errors in proportion.", "The states at the Fermi level are averaged over about 0.1 eV.", "A label such as Rh1 counts that element's sites, in the structure's order.", "The formation energy is relative to fcc Ca, fcc Rh, α-Ga and diamond Si.", "Our list of phases has no other structure of this formula, so none was compared."], "structure": {"cell": {"a": 10.138, "c": 3.104}, "sites": [["Ca", "4g", 0.1707, 0.6707, 0], ["Rh", "2c", 0, 0.5, 0.5], ["Rh", "8j", 0.0618, 0.1888, 0.5], ["Ga", "4g", 0.3683, 0.8683, 0], ["Si", "2a", 0, 0, 0]], "relaxed_in": "r²SCAN", "before_relaxation": {"source": "a calculated one from the Alexandria database", "space_group": "P4/mbm", "cell": {"a": 10.241, "c": 3.126}, "sites": [["Ca", "4g", 0.171, 0.671, 0], ["Rh", "2c", 0, 0.5, 0.5], ["Rh", "8j", 0.0617, 0.1884, 0.5], ["Ga", "4g", 0.3682, 0.8682, 0], ["Si", "2a", 0, 0, 0]]}}, "values": {"formation_energy_eV_per_atom": -0.699, "energy_above_hull_meV_per_atom": 82, "cohesive_energy_eV_per_atom": 4.87, "band_gap_eV": 0.0, "states_at_fermi_level_per_eV_per_atom": 0.26, "unenhanced_sommerfeld_coefficient_mJ_per_K2_per_mol_of_atoms": 0.6, "density_g_per_cm3": 7.94, "volume_Å3_per_atom": 15.95, "magnetic_order": "none", "dimensions_of_bonding": 3, "is_polar": false, "nearest_neighbours_Å": {"Rh–Ga": 2.44, "Rh–Si": 2.54, "Ca–Ga": 2.83}, "neighbours": {"Ca": "3 Ga (1 at 2.83 and 2 at 3.09 Å), 10 Rh (2 at 2.90, 4 at 3.13 and 4 at 3.16 Å) and 2 Ca at 3.10 Å", "Rh1": "4 Ga at 2.44 Å, 4 Ca at 2.90 Å and 2 Rh at 3.10 Å", "Rh2": "2 Ga at 2.49 Å, 2 Si at 2.54 Å, 4 Rh (2 at 2.85 and 2 at 3.10 Å) and 4 Ca (2 at 3.13 and 2 at 3.16 Å)", "Ga": "6 Rh (2 at 2.44 and 4 at 2.49 Å), 3 Ca (1 at 2.83 and 2 at 3.09 Å) and 2 Ga at 3.10 Å", "Si": "8 Rh at 2.54 Å [cube]"}, "shortest_distances_of_other_pairs_Å": {"Si–Si": 3.1, "Ca–Si": 3.76, "Ga–Si": 3.97}, "lowest_mixture_of_other_formulas": [{"formula": "Ca4Rh9Ga5", "space_group": "R-3m", "share_of_atoms": 0.654, "formation_energy_eV_per_atom": -0.689, "structure_is_by_analogy": true}, {"formula": "Ca5Rh19Si12", "space_group": "P-62m", "share_of_atoms": 0.164, "formation_energy_eV_per_atom": -0.978, "structure_is_by_analogy": true}, {"formula": "CaRh3Si2", "space_group": "Imma", "share_of_atoms": 0.136, "formation_energy_eV_per_atom": -0.993, "structure_is_from": "our own calculations"}, {"formula": "CaRh2Ga2", "space_group": "I4/mmm", "share_of_atoms": 0.045, "formation_energy_eV_per_atom": -0.777, "structure_is_from": "OQMD"}], "energy_above_that_mixture_meV_per_atom": 82}, "notes_on_the_results": {"notes": ["No lower state came from starting with parallel spins.", "Its electrons could fill whole bands, but these overlap the next by at least 1.23 eV."]}, "run_times": {"relaxation_and_ground_state": ["The learned potential PET-MAD, first guess at the structure, which DFT may not use (20 atoms): 17 s on 4 vCPUs (AMD EPYC).", "r²SCAN single point, 4 runs (20 atoms): from 26 s (108 k-points, light settings) to 52 s (108 k-points, spin-polarised, light settings) on 4 vCPUs (Intel Xeon), summing to 2.5 min.", "r²SCAN single point (20 atoms, 288 k-points): 20 s on 16 vCPUs (Intel Xeon).", "r²SCAN relaxation (20 atoms, 126 k-points, 5 steps): 36 s on 16 vCPUs (Intel Xeon).", "r²SCAN single point with band energies (20 atoms, 144 k-points, bands at 102 k-points): 27 s on 16 vCPUs (Intel Xeon).", "Together these used 33 vCPU-minutes."]}}